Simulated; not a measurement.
{"formula": "Ba2Au3Zn4In", "space_group": "P-4m2", "property": "orbital make-up of the electronic states", "method": {"name": "r²SCAN, with Löwdin's projections of the states", "program": "our DFT code", "known_error": "In our tests on 61 crystals, our DFT code and VASP agreed within 0.05 eV on a centre and 1 point on a share nine times in ten, but another choice of orbitals often changes a share by 10 to 60% of itself, and typically moves a centre by 0.1 eV, or by 0.3 for an early metal's d and 0.7 for a metal's p."}, "notes": ["Our DFT code projects the states on free atoms' orbitals, made orthogonal by Löwdin's method, and our own script averages over energy, so counts and shares are approximate.", "A shell's centre is the mean energy of the middle 80% of its filled states, over all its element's atoms, and its marks are the means around their 10% and 90% points. Its count includes its share of the bonds, so a formally empty shell has one too.", "In our tests against measurement (in arXiv:1505.05245 and arXiv:2007.11150), r²SCAN put the d states of Zn and Cd 1.6 to 3.2 eV too high.", "Energies are from the Fermi level, and states are counted down to −12 eV, or −17 for Ba 5p, Zn 3d, In 5s and In 5p. A shell may have gaps between its marks, so its centre is a mean and needn't be a level. Weight in a distant band can pull a mark far out, and the centre too.", "Densities of states are of both spins, and are converged to about 5%, except beside narrow peaks and in dips. Those at the Fermi level are averaged over about 0.1 eV, so beside a steep edge they take in its tail.", "The empty d shell of Ba is projected on for the shares, and not for the counts.", "The d shell of Ba is wide enough to take in part of the neighbours' states, so its weight at the Fermi level can be too high.", "These states are calculated without spin–orbit coupling, which would split Au 5d, Ba 5p and In 5p."], "caution": "Some of these results are doubtful; see the notes after them.", "structure": {"cell": {"a": 4.586, "c": 11.03}, "sites": [["Ba", "2g", 0, 0.5, 0.2563], ["Au", "1a", 0, 0, 0], ["Au", "2g", 0, 0.5, 0.6218], ["Zn", "1c", 0.5, 0.5, 0.5], ["Zn", "1d", 0, 0, 0.5], ["Zn", "2g", 0, 0.5, 0.8648], ["In", "1b", 0.5, 0.5, 0]], "relaxed_in": "r²SCAN", "starting_structure": "a calculated one from the Alexandria database"}, "values": {"filled_shells": {"Ba 5p": {"electrons_per_atom": 6.0, "centre_eV": -13.77, "lower_mark_eV": -13.9, "upper_mark_eV": -13.4}, "Au 5d": {"electrons_per_atom": 9.8, "centre_eV": -4.74, "lower_mark_eV": -6.0, "upper_mark_eV": -3.9}, "Zn 3d": {"electrons_per_atom": 10.0, "centre_eV": -7.5, "lower_mark_eV": -7.7, "upper_mark_eV": -7.1}, "In 5s": {"electrons_per_atom": 1.6, "centre_eV": -5.4, "lower_mark_eV": -8.1, "upper_mark_eV": -1.8}, "In 5p": {"electrons_per_atom": 3.1, "centre_eV": -2.45, "lower_mark_eV": -6.7, "upper_mark_eV": -0.3}}, "states_at_the_fermi_level_per_eV_per_atom": 0.51, "mean_states_per_eV_per_atom_in_ranges_from_the_fermi_level": {"−1.5 to 0 eV": 0.37, "−0.3 to 0 eV": 0.42, "0 to 0.3 eV": 0.6, "0 to 1.5 eV": 0.48}, "shares_at_the_fermi_level_percent": {"Ba 5d": 34, "In 5p": 15, "Au 5d": 3, "In 5s": 1, "the rest": 46}, "states_at_the_fermi_level_per_eV_per_atom_of_its_element": {"Ba 5d": 0.87, "Au 5d": 0.058, "Zn 3d": 0.006, "In 5s": 0.054, "In 5p": 0.75}}, "ground_state": {"method": "r²SCAN", "program": "our DFT code", "energy_above_hull_meV_per_atom": 36, "magnetic_order": "none"}, "notes_on_the_results": {"notes": ["Within 1.5 eV of the Fermi level the density of states, per eV and atom and averaged over about 0.1 eV, is highest (0.66) at +0.25 eV. It stays above half of that from −1.23 to +1.33 eV. Within 1.5 eV of the Fermi level it is lowest (0.26) at the lower end of that range.", "The rest of the states lies in shells that aren't named, such as most elements' outer s, or in no orbital, as between the atoms. At the Fermi level it is so large that the named shells are a poor description. Most metals' empty p shells aren't projected on, so their neighbours' counts and shares take in part of that weight."]}, "run_times": {"this_property": ["Our DFT code, r²SCAN single point with density of states, 2 runs (10 atoms, 256 k-points, 1,176-point k-mesh for the density of states): 37 to 43 s each on 16 vCPUs (AMD EPYC).", "Of these, the runs added for the analysis of the shells (methods run: r²SCAN) used 11 vCPU-minutes.", "Of these, the runs added for the analysis of the Fermi level (methods run: r²SCAN) used 9.9 vCPU-minutes.", "A calculation may also rest on runs that weren't added for it."]}}